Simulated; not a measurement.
{"formula": "C12H12N2", "space_group": "P-1", "property": "orbital make-up of the electronic states", "method": {"name": "r²SCAN+rVV10, with Löwdin's projections of the states", "program": "our DFT code", "known_error": "In our tests on 61 crystals, our DFT code and VASP agreed within 0.05 eV on a centre and 1 point on a share nine times in ten, but another choice of orbitals often changes a share by 10 to 60% of itself, and typically moves a centre by 0.1 eV, or by 0.3 for an early metal's d and 0.7 for a metal's p."}, "notes": ["Our DFT code projects the states on free atoms' orbitals, made orthogonal by Löwdin's method, and our own script averages over energy, so counts and shares are approximate.", "A shell's centre is the mean energy of the middle 80% of its filled states, over all its element's atoms, and its marks are the means around their 10% and 90% points. Its count includes its share of the bonds, so a formally empty shell has one too.", "Energies are from the valence-band top, and states are counted down to −12 eV. A shell may have gaps between its marks, so its centre is a mean and needn't be a level. Weight in a distant band can pull a mark far out, and the centre too.", "The shares of the highest filled and the lowest empty state are means over any states that are degenerate with them. Those within 0.3 eV can differ, since a flatter band nearby can outweigh that state.", "The rest of the states lies in shells that aren't named, such as most elements' outer s, or in no orbital, as between the atoms.", "The remaining notes are on the crystal's structure and ground state.", "In a crystal of molecules, the gap in r²SCAN+rVV10 was typically 35 to 45% narrower than by G₀W₀ in our tests."], "caution": "Some of these results are doubtful; see the notes after them.", "structure": {"cell": {"a": 5.789, "b": 7.872, "c": 10.412, "alpha": 95.81, "beta": 90.9, "gamma": 95.17}, "sites": [["C", "2i", 0.0181, 0.2943, 0.0911], ["C", "2i", 0.0744, 0.3437, 0.3214], ["C", "2i", 0.1439, 0.2695, 0.2003], ["C", "2i", 0.1726, 0.6091, 0.8984], ["C", "2i", 0.2231, 0.5366, 0.7765], ["C", "2i", 0.2689, 0.1002, 0.649], ["C", "2i", 0.3013, 0.7748, 0.2397], ["C", "2i", 0.3213, 0.0738, 0.7758], ["C", "2i", 0.3539, 0.7499, 0.3671], ["C", "2i", 0.376, 0.2175, 0.4392], ["C", "2i", 0.431, 0.1888, 0.5765], ["C", "2i", 0.4639, 0.863, 0.1681], ["H", "2i", 0.0707, 0.2399, -0.0027], ["H", "2i", 0.1509, 0.4021, 0.5137], ["H", "2i", 0.1009, 0.0511, 0.6059], ["H", "2i", 0.1332, 0.7246, 0.1976], ["H", "2i", 0.195, 0.0022, 0.83], ["H", "2i", 0.2743, 0.5864, 0.9819], ["H", "2i", 0.2267, 0.6826, 0.4235], ["H", "2i", 0.294, 0.1968, 0.1937], ["H", "2i", 0.3666, 0.457, 0.7633], ["H", "2i", 0.3309, 0.0935, 0.3827], ["H", "2i", 0.4236, 0.8824, 0.0687], ["H", "2i", 0.4692, 0.7223, 0.6032], ["N", "2i", 0.1044, 0.5572, 0.669], ["N", "2i", 0.1807, 0.3198, 0.4339]], "relaxed_in": "r²SCAN+rVV10", "starting_structure": "a measured one from the Crystallography Open Database"}, "values": {"filled_shells": {"C 2p": {"electrons_per_atom": 2.8, "centre_eV": -5.17, "lower_mark_eV": -9.7, "upper_mark_eV": -1.6}, "H 1s": {"electrons_per_atom": 0.7, "centre_eV": -6.17, "lower_mark_eV": -10.1, "upper_mark_eV": -3.2}, "N 2p": {"electrons_per_atom": 3.7, "centre_eV": -4.52, "lower_mark_eV": -9.7, "upper_mark_eV": -0.4}}, "shares_within_0.3_eV_of_the_valence_band_top_percent": {"N 2p": 49, "C 2p": 44, "H 1s": 5, "the rest": 2}, "shares_within_0.3_eV_of_the_conduction_band_bottom_percent": {"C 2p": 73, "N 2p": 18, "H 1s": 1, "the rest": 7}, "shares_of_the_highest_filled_state_percent": {"C 2p": 48, "N 2p": 45, "H 1s": 5, "the rest": 2}, "shares_of_the_lowest_empty_state_percent": {"C 2p": 71, "N 2p": 20, "H 1s": 2, "the rest": 7}}, "ground_state": {"method": "r²SCAN+rVV10", "program": "our DFT code", "energy_above_hull_meV_per_atom": 158, "magnetic_order": "none"}, "notes_on_the_results": {"notes": ["What a shell has below the lowest energy that is counted, as in the 2s bands of N, O and F, is left out, so its count can be short. That limit may run through a band here, so the marks and centres of H 1s may depend on it.", "The remaining notes are on the crystal's structure and ground state.", "Its volume ends 5% smaller than in the measured structure from which it began. The calculation leaves out thermal and zero-point expansion."]}, "run_times": {"this_property": ["Our DFT code, r²SCAN+rVV10 single point with density of states (52 atoms, 60 k-points, 420-point k-mesh for the density of states): 1.7 min on 16 vCPUs (AMD EPYC)."]}}